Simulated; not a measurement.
{"film": "amorphous In–Ga–Zn oxide (In:Ga:Zn = 2:1:2)", "defect": "an oxygen vacancy", "method": "Plane-wave PAW DFT in VASP 6.6.1, with the potentials In_d, Ga_d_GW, Zn, O and H, at 450 eV, in a periodic amorphous cell of about 72 metal atoms, made self-consistent at the one k-point (¼, ¼, ¼). Each run begins with a rough one in PBEsol, which in a charged cell gives a BRMIX warning, as it starts from neutral atoms. Every run is a single point at a structure that r²SCAN relaxed in our DFT code, in a cell that a learned potential had quenched. A defect's structure is a minimum from a search about one site. It needn't be the lowest there, nor its charge the stable one. The cell has one defect for about 100 O, and a uniform background cancels any charge. Its O are matched to the perfect film's by the least movement, which also names any vacant site, and a distance from the defect is from the nearest of that site and its H. r²SCAN and LAK are meta-GGAs, and HSE06 is a screened hybrid. A quadrupole coupling, as NMR sees it, is C_Q = eQV_zz/h, where V_zz is the largest principal value in size of the electric field gradient at the nucleus, with the atoms at rest and no spin. η is that tensor's asymmetry, from 0 to 1, and near 1 the sign of C_Q means little. Q is 2.85783 for ²H, −25.58 for ¹⁷O, 772 for ¹¹⁵In, 107 for ⁷¹Ga and 122 for ⁶⁷Zn, in mb (Pyykkö, Mol. Phys. 116, 1328, 2018), the last good to 8%. The cores are frozen, so their polarisation is left out. The atoms described are any H, any hydroxyl's O, the nearest metal to any H on metal and, where electrons are trapped, the nearby metal or pair of metals whose spheres gain most s electrons in r²SCAN. Beside an H, those must also match the metals that hold the electrons in our DFT code. If that leaves no O or no metal, the most changed one is added, which is that within 4 Å whose 1s level the defect moves most, up or down. In, Ga and Zn count as bonded to O within 2.65, 2.35 and 2.5 Å, and to H within 2.45, 2.2 and 2.25, and H to O within 1.3.", "film's_making": "The film is modelled by 7 cubic, periodic and stoichiometric cells of 161 atoms, with no surface and no hydrogen of their own. A learned potential cooled each from a melt, at 10 K/ps from 1,900 to 700 K, at no pressure. 1 more of this film's cells was dropped for beginning to crystallise. r²SCAN relaxed the cells to zero pressure, though a cube keeps a shear stress of about 1 GPa, and aged them: it put a vacancy (neutral, and +2) or a proton at each O, or a hydride beside each metal atom, relaxed, undid that and relaxed again, and kept any form that was over 0.04 eV lower with no O–O or metal–metal bond. A wider search can still find lower ones. A sputtered or ALD film isn't made so, and its structure may differ.", "known_errors": "Against PySCF's r²SCAN with all electrons in 11 small molecules, the gradients at In, Ga and Zn were on average 10 to 12% too small with the usual potentials, and 2 to 4% with semicore ones, which free the next s and p shells. With either they were about 4% too small at O, and 3% too large at H. In four cells of amorphous InGaZnO₄, semicore potentials raised In's by 10%, Ga's by 9% and Zn's by 4%. No value here is corrected for that. In five defects' cells with the usual potentials, a cutoff of 600 eV or four k-points moved an element's in r²SCAN by under 1% on average. No larger cell was tried, and no second code has repeated a film.", "lab_check": "Against seven measured couplings of Zn, Ga and O in crystalline oxides and hydroxides, r²SCAN's median miss was 20%, which misses our bar of 15%, LAK's 20% and HSE06's 18%. r²SCAN's were 20 to 26% too small at three Ga, 43% at the one Zn, and up to 17% too large at three O. With semicore potentials, which we tried afterwards, its median miss was 18%. We found none at In or H, or in a film.", "series": "Quadrupole couplings: oxygen vacancies in amorphous In–Ga–Zn oxide (In:Ga:Zn = 2:1:2)", "cell": {"name": "cell 2, site 106", "atoms_with_no_defect": "In28 Ga14 Zn28 O91", "side_Å": 12.71, "film's_density_g/cm³": 6.03}, "charge": "0", "metals_about_the_vacant_site_in_the_perfect_film": "Ga2Zn", "atoms_within_4_Å_of_the_defect_or_described_below,_by_their_numbers_in_this_cell,_xyz_in_Å": "the vacant site: 0.00 0.00 0.00; Ga 30: 1.06 -0.70 -0.49; Ga 38: 0.31 1.09 1.20; Zn 47: -1.55 -1.22 0.07; O 115: 0.01 -2.14 -1.18; O 101: -1.46 1.79 1.03; O 91: -2.30 -0.10 -1.41; O 114: 1.81 -1.94 0.74; O 143: 2.22 0.06 -1.81; O 152: 0.76 0.22 2.84; O 134: -1.59 -1.40 2.06; Zn 62: 0.49 -1.78 2.38; O 78: -0.16 2.59 -1.56; In 10: -2.27 2.02 -0.88; O 126: 1.25 2.69 1.31; In 12: 0.96 1.48 -3.01; Zn 48: 0.86 3.64 -0.35; Zn 58: -1.75 -0.47 -3.32; O 116: -2.58 -2.85 -0.37; O 73: 0.09 -0.29 -3.87; In 20: 1.00 -3.81 -0.02", "nuclei": [{"nucleus": "¹⁷O of atom 91", "is": "the most changed O within 4 Å", "neighbours_(and_how_many_O_each_metal_has)": "Zn at 2.00 Å (4 O), Zn at 2.02 Å (4 O), In at 2.18 Å (5 O), In at 2.25 Å (6 O)", "from_the_defect_Å": 2.7, "in_the_perfect_film": "Zn at 2.02 Å (4 O), Zn at 2.03 Å (4 O), In at 2.19 Å (6 O), In at 2.19 Å (6 O)", "moved_from_there_Å": 0.13, "in_the_perfect_film_in_r²SCAN": {"C_Q_MHz": 3.42, "η": 0.57}, "C_Q_MHz": {"r²SCAN": 2.62, "LAK": 2.45, "HSE06": 2.74}, "η": {"r²SCAN": 0.41, "LAK": 0.41, "HSE06": 0.44}}, {"nucleus": "⁷¹Ga of atom 30", "is": "a metal with a share of the trapped electrons", "neighbours": "O at 1.90, 1.91 and 1.92 Å; nearest metal Ga at 2.57 Å", "from_the_defect_Å": 1.36, "in_the_perfect_film": "O at 1.82, 1.84, 1.85 and 1.86 Å; nearest metal In at 3.01 Å", "moved_from_there_Å": 0.54, "s_electrons_gained_in_r²SCAN": 0.09, "in_the_perfect_film_in_r²SCAN": {"C_Q_MHz": 12.0, "η": 0.59}, "C_Q_MHz": {"r²SCAN": 15.6, "LAK": 16.4, "HSE06": 16.4}, "η": {"r²SCAN": 0.61, "LAK": 0.71, "HSE06": 0.64}}, {"nucleus": "⁷¹Ga of atom 38", "is": "a metal with a share of the trapped electrons", "neighbours": "O at 1.86, 1.91 and 1.91 Å; nearest metal Ga at 2.57 Å", "from_the_defect_Å": 1.65, "in_the_perfect_film": "O at 1.83, 1.85, 1.87 and 1.88 Å; nearest metal Zn at 3.07 Å", "moved_from_there_Å": 0.28, "s_electrons_gained_in_r²SCAN": 0.06, "in_the_perfect_film_in_r²SCAN": {"C_Q_MHz": 22.1, "η": 0.03}, "C_Q_MHz": {"r²SCAN": 13.7, "LAK": 14.0, "HSE06": 14.1}, "η": {"r²SCAN": 0.6, "LAK": 0.71, "HSE06": 0.62}}], "other_atoms_within_4_Å": {"columns": "the atom (and its neighbours), its distance from the defect in Å, C_Q in MHz in the perfect film in r²SCAN, the same here in r²SCAN, LAK and HSE06, and η here in r²SCAN", "rows": ["Zn 47 (4 O) 1.97 35.1 17.2 17.7 17.7 0.75", "O 115 (In2GaZn) 2.44 3.58 -3.85 -3.65 -3.99 0.34", "O 101 (InGaZn) 2.53 4.69 4.87 4.49 5.03 0.49", "O 114 (In2GaZn) 2.76 -2.41 -2.69 -2.46 -2.79 0.85", "O 143 (InGa2Zn) 2.86 3.02 3.89 3.60 4.08 0.29", "O 152 (Ga2Zn) 2.95 4.40 3.91 3.69 4.10 0.53", "O 134 (In2Zn2) 2.95 -3.10 -3.55 -3.29 -3.68 0.49", "Zn 62 (5 O) 3.01 -17.9 -11.4 -11.7 -11.6 0.60", "O 78 (In3Zn) 3.03 3.42 3.55 3.44 3.60 0.36", "In 10 (5 O, was 6 O) 3.16 -270 -276 -275 -293 0.23", "O 126 (InGaZn) 3.24 -3.37 -3.60 -3.41 -3.77 0.50", "In 12 (6 O, was 5 O) 3.49 -179 -144 -143 -153 0.70", "Zn 48 (4 O) 3.76 -22.2 -21.5 -21.8 -22.8 0.67", "Zn 58 (4 O) 3.78 15.1 15.9 16.1 16.2 0.56", "O 116 (In4Zn) 3.86 1.34 1.52 1.47 1.55 0.66", "O 73 (InGaZn2) 3.89 3.51 3.52 3.34 3.67 0.72", "In 20 (6 O) 3.94 -202 -162 -160 -170 0.66"]}, "run_times": ["r²SCAN ground state, with core levels and field gradients, in VASP, 2 runs (160 to 161 atoms): 577 to 639 s each on 16 vCPUs (AMD EPYC).", "LAK ground state, with core levels and field gradients, in VASP (160 atoms): 794 s on 16 vCPUs (AMD EPYC).", "HSE06 ground state, with core levels and field gradients, in VASP (160 atoms): 3,154 s on 16 vCPUs (Intel Xeon)."]}